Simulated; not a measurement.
{"formula": "Co5Ni3", "space_group": "I-4m2", "property": "electric field gradients and quadrupole couplings", "method": {"name": "r²SCAN", "program": "our DFT code", "known_error": "In our tests on 74 crystals, none a known magnet or with a U, 83 quadrupole couplings lay typically 10% from the measured ones, but small ones can be far off, and in four salts with nearly degenerate d orbitals Fe's Mössbauer splittings were mostly 1.6 to 3 times too large."}, "notes": ["The gradients are for atoms at rest. Vzz is the tensor's principal value of largest size. A coupling is the size of eQVzz/h, for the isotope's tabulated quadrupole moment Q (Stone, IAEA, INDC(NDS)-0833, 2021). A site's number counts its element's sites in the structure's order.", "The gradients are those of the magnetic state, whose order, uneven filling of the orbitals or slight distortion can give a site a gradient or an asymmetry that the structure's symmetry forbids. Where it makes a site's atoms differ, the largest is given. An NQR line leaves out the hyperfine field of that order, which would split it.", "The remaining notes are on the crystal's structure and ground state.", "r²SCAN puts the magnetic metals Cr, Fe and Co too low in energy beside many of their compounds, so one that has been made can seem unstable, most of all where that element is among its competing phases.", "r²SCAN can give a metal moments that are too large, or that the real one lacks, and can choose the wrong order."], "caution": "Some of these results are doubtful; see the notes after them.", "structure": {"cell": {"a": 3.531, "c": 13.666}, "sites": [["Co", "2a", 0, 0, 0], ["Co", "4e", 0, 0, 0.2506], ["Co", "4f", 0, 0.5, 0.1247], ["Ni", "2b", 0, 0, 0.5], ["Ni", "4f", 0, 0.5, 0.6232]], "relaxed_in": "r²SCAN", "starting_structure": "a calculated one from the Alexandria database"}, "values": {"sites": {"Co1": {"Vzz_1e21_V_per_m2": 1.92, "asymmetry": 0.0, "Vzz_axis": "along c", "isotope": "59Co", "quadrupole_coupling_size_MHz": 19.5, "highest_NQR_line_MHz": 4.18}, "Co2": {"Vzz_1e21_V_per_m2": -1.21, "asymmetry": 0.35, "Vzz_axis": "at right angles to c", "isotope": "59Co", "quadrupole_coupling_size_MHz": 12.3, "highest_NQR_line_MHz": 2.61}, "Co3": {"Vzz_1e21_V_per_m2": 1.41, "asymmetry": 0.5, "Vzz_axis": "along c", "isotope": "59Co", "quadrupole_coupling_size_MHz": 14.3, "highest_NQR_line_MHz": 2.99}, "Ni1": {"Vzz_1e21_V_per_m2": 0.59, "asymmetry": 0.0, "isotope": "61Ni", "quadrupole_coupling_size_MHz": 2.32, "highest_NQR_line_MHz": 1.16}, "Ni2": {"Vzz_1e21_V_per_m2": 0.19, "asymmetry": 0.71, "isotope": "61Ni", "quadrupole_coupling_size_MHz": 0.758, "highest_NQR_line_MHz": 0.41}}}, "ground_state": {"method": "r²SCAN", "program": "our DFT code", "energy_above_hull_meV_per_atom": 16, "magnetic_order": "ferromagnetic"}, "notes_on_the_results": {"notes": ["By Löwdin's projections, Co1's d orbitals hold 7.73 electrons, and dxy + dx²−y² − (dxz + dyz)/2 − dz² is +0.06, with z along the axis of Vzz; Co2's d orbitals hold 7.75 electrons, and dxy + dx²−y² − (dxz + dyz)/2 − dz² is −0.05, with z along the axis of Vzz; Co3's d orbitals hold 7.73 electrons, and dxy + dx²−y² − (dxz + dyz)/2 − dz² is +0.05, with z along the axis of Vzz. These counts move charge from anions to cations, so they compare only between sites with like neighbours, and to about 0.03 electron. A positive imbalance makes Vzz more positive, but uneven p orbitals, which aren't counted, often outweigh it.", "The gradient at Ni1 and Ni2 is less sure than the known error says. In our repeats of gradients over 0.3 × 10²¹ V/m² that passed our other checks, our DFT code's and VASP's sizes differed by over a quarter at 17 of 48 sites of Ni and 12 of 44 of Ir, against 4% of all others.", "At Ni1 and Ni2, a coarser mesh of k-points may change the gradient by up to a quarter, or by 0.04 × 10²¹ V/m² where it is small."]}, "run_times": {"this_property": ["Our DFT code, r²SCAN single point with electric field gradients, 2 runs (8 atoms, spin-polarised): 71 s (2,352 k-points) and 2.0 min (4,608 k-points) on 16 vCPUs (AMD EPYC).", "Our DFT code, r²SCAN single point (8 atoms, 1,125 k-points, spin-polarised): 2.4 min on 4 vCPUs (AMD EPYC).", "Together these used 60 vCPU-minutes."]}}